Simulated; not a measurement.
{"formula": "Hf3Al", "space_group": "Pm-3m", "property": "electric field gradients and quadrupole couplings", "method": {"name": "r²SCAN", "program": "dft", "known_error": "In our tests on 74 crystals, 83 quadrupole couplings of various elements lay typically 10% from the measured ones, and within 25% four times in five, though small ones can be far off."}, "notes": ["The gradients are for atoms at rest. Vzz is the tensor's principal value of largest size. A coupling is the size of eQVzz/h, for the isotope's tabulated quadrupole moment Q (Stone, IAEA, INDC(NDS)-0833, 2021).", "Spin–orbit coupling is left out, which can move the gradients at and beside Hf. In our tests it moved some heavy elements' by next to nothing, and Bi's in Bi₂Se₃ by over half."], "caution": "The crystal's structure or ground state is in some doubt; see the notes after the results.", "values": {"sites": {"Hf": {"Vzz_1e21_V_per_m2": -7.38, "asymmetry": 0.0, "Vzz_axis": "along ⟨100⟩", "isotope": "177Hf", "quadrupole_coupling_size_MHz": 601, "highest_NQR_line_MHz": 129}, "Al": {"Vzz_1e21_V_per_m2": 0.0}}}, "structure": {"cell": {"a": 4.32}, "sites": [["Hf", "3c", 0, 0.5, 0.5], ["Al", "1a", 0, 0, 0]], "relaxed_in": "r²SCAN", "starting_structure": "a calculated one from the Open Quantum Materials Database"}, "ground_state": {"method": "r²SCAN", "program": "dft", "energy_above_hull_meV_per_atom": 16, "magnetic_order": "none"}, "notes_on_the_results": {"notes": ["Among the atoms of Hf, Vzz lies along 3 different directions.", "The remaining notes are on the crystal's structure and ground state.", "Learned potentials relaxed some other structures of this formula and put them higher, and DFT didn't calculate them, so one may still be lower."]}, "run_times": {"this_property": ["r²SCAN single point with electric field gradients, 2 runs (4 atoms): 14 s (5,324 k-points) and 25 s (13,500 k-points) on 4 vCPUs (AMD EPYC)."]}}